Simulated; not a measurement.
{"formula": "LiCaMnF6", "space_group": "C2/c", "property": "Bader charges", "method": {"name": "r²SCAN+U (U = 1.7 eV on Mn), with Bader's analysis of the density", "program": "our DFT code", "known_error": "In our tests on over 100 crystals, our DFT code's and VASP's mean charges of an element differed by 0.01 e in the median, and by about 0.3 e at most, in perchlorates, where our DFT code's match a calculation with all the electrons."}, "notes": ["Sites are numbered by element in the order of the structure's list, and are given only where an element's atoms differ by 0.05 e or more.", "A Bader charge is not an oxidation state: in a salt it's usually smaller, and in an alloy it also counts how the atoms share the space.", "Our own script averages the atoms' charges, and gives any maximum of the density on a bond between two like atoms of a non-metal or metalloid to those atoms.", "The remaining notes are on the crystal's structure and ground state.", "In our tests on five chlorides and bromides, the gap in r²SCAN with a U was up to 1.5 eV too narrow. We have tested no fluoride, whose gap may be several eV too narrow.", "r²SCAN+U can choose the wrong magnetic order, or give one to a crystal that really has none.", "With a U, an order of the d orbitals can distort a crystal far more than it really does."], "caution": "The crystal's structure or ground state is in some doubt; see the notes after the results.", "values": {"mean_charges_e": {"Li": 0.92, "Ca": 1.72, "Mn": 2.06, "F": -0.78}, "charges_of_unlike_sites_e": {"F1": -0.81, "F2": -0.8, "F3": -0.74}, "mean_basin_volumes_Å3": {"Li": 2.9, "Ca": 12.0, "Mn": 7.4, "F": 14.8}}, "structure": {"cell": {"a": 4.999, "b": 9.074, "c": 9.804, "beta": 91.43}, "sites": [["Li", "4e", 0, 0.3482, 0.25], ["Ca", "4a", 0, 0, 0], ["Mn", "4e", 0, 0.6714, 0.25], ["F", "8f", 0.1486, 0.4926, 0.6396], ["F", "8f", 0.1745, 0.1765, 0.6377], ["F", "8f", 0.1961, 0.177, 0.1416]], "relaxed_in": "r²SCAN+U (U = 1.7 eV on Mn)", "starting_structure": "a calculated one from the Open Quantum Materials Database"}, "ground_state": {"method": "r²SCAN+U", "program": "our DFT code", "energy_above_hull_meV_per_atom": 23, "magnetic_order": "ferromagnetic", "kind_of_order_is_decided_in_this_method": false}, "notes_on_the_results": {"notes": ["The remaining notes are on the crystal's structure and ground state.", "The crystal's relaxation began in space group P-31c with 18 atoms in the primitive cell, and didn't keep that symmetry.", "The magnetic order is undecided, since the lowest states are too close to rank with confidence.", "The gap depends on the order: in r²SCAN+U and on the same k-points, another state, with opposed spins and no net moment, has a gap that is 0.09 eV wider."]}, "run_times": {"this_property": ["Our DFT code, r²SCAN+U single point with Bader charges (18 atoms, 160 k-points, spin-polarised): 37 s on 16 vCPUs (Intel Xeon)."]}}